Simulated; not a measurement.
{"material": "Fm-3m NbC(100) on Fm-3m NiSi₂(111)", "family": "joints between two conductors", "design": {"substrate": "NiSi2", "film": "NbC", "fit": 1}, "method": "One abrupt interface between two stoichiometric slabs in vacuum, at 0 K, with the film strained to the substrate. Indices are on the axes of each space group's standard setting. Each crystal was relaxed beforehand in r²SCAN+rVV10 in VASP. The learned potential PET-MAD ranked its faces and endings, and with D3 chose the arrangement, and but for magnetic metals and some other magnets set the film's thinning and inner displacements and each slab's far face, which DFT holds as they are. r²SCAN+rVV10 in our DFT code (PAW, 480 eV, dipole correction) relaxed up to 6 Å on each side of the interface, and the same atoms of each slab alone, for up to three pairs of endings. The values are those of the pair with the highest work of separation less the cost of its two cuts, which is the potential's less what the bare slabs gain in DFT.", "check_against_measurements": {"summary": "The works were compared with published values for 30 pairs. The 6 pairs of solid elements, whose values rest on estimated surface energies, were 0.27 J/m² off (root mean square), but the 24 of a metal on a carbide, nitride or boride, mostly measured as liquid drops and then raised by 28% (the median by which the solid metals' calculated surface energies exceed their liquids' measured surface tensions), were 1.3 J/m² too high on average, and their differences hardly beat predicting none (1.15 against 1.26 J/m²). The work functions of 41 faces, nearly all of elements, were 0.31 eV off, and 0.11 eV too low on average. Works between other compounds, and the distance, are unchecked. About a fifth of the library was added after this comparison: most of its magnets, ordered alloys and semimetals, every crystal of over 24 atoms, and those with Pr, Nd or a noble gas.", "properties": {"work of separation": {"bar": "missed, with an error in a change of 1.18 J/m², against a bar of 0.45 and 1.44 for predicting no change", "least_change_taken_as_resolved": "1.45 J/m²"}, "contact potential": {"bar": "missed, with an error in a change of 0.41 eV, against a bar of 0.30 and 0.82 for predicting no change", "least_change_taken_as_resolved": "0.45 eV"}}}, "warnings": ["Nothing tests how far the two crystals would react in time, or whether this interface could be grown. Other faces, endings or oxygen contents can give very different values."], "substrate": {"formula": "NiSi2", "space_group": "Fm-3m", "lattice_lengths_A": [5.375, 5.375, 5.375], "face": "(111)", "cells_in_the_ending": 1, "outer_planes_before_relaxing": "Si, Ni at 0.8 Å, Si at 1.6 Å", "on_the_relaxed_bare_face": "each element's outermost atom lies at a depth of 0.0 Å for Si and 0.7 Å for Ni", "bare_work_function_eV": 4.65}, "film": {"formula": "NbC", "space_group": "Fm-3m", "lattice_lengths_A": [4.475, 4.475, 4.475], "face": "(100)", "cells_in_the_ending": 1, "outer_planes_before_relaxing": "NbC, NbC at 2.2 Å", "on_the_relaxed_bare_face": "each element's outermost atom lies at a depth of 0.0 Å for C and 0.2 Å for Nb", "note": "The lattice lengths are the unstrained crystal's, and the bare levels the strained film's.", "bare_work_function_eV": 3.77}, "fit": "6 cells of NbC(100) on 5 of NiSi₂(111), with [01-1] along [1-21], in 62.5 Å² and 132 atoms; the film is strained by +4.0% and +0.1% in the plane and −0.5% along its normal", "values": {"work_of_separation_J_per_m2": 2.2, "shortest_distance_across_A": 1.91, "contact_potential_eV": -0.87}, "standard_errors": {}, "definitions": {"work_of_separation_J_per_m2": "The energy to part the interface into two relaxed slabs, with the film still strained.", "shortest_distance_across_A": "The shortest distance between an atom of the substrate and one of the film.", "contact_potential_eV": "The film's work function less the substrate's, on the bare faces that join."}, "search": ["the learned potential PET-MAD, with D3's dispersion, relaxed 32 placings, and has a work of separation of 2.48 J/m² for this one", "NiSi₂ ends, before relaxing and in one cell of its face, in Si, Ni at 0.8 Å, Si at 1.6 Å", "NbC ends, before relaxing and in one cell of its face, in NbC, NbC at 2.2 Å"], "other_endings": [], "bonding": "shortest distance across 1.91 Å (C–Si, the film's atom first); contacts within 1.17 times their covalent radii and 0.7 Å of both atoms' shortest: C–Si 8.0 per nm² at 1.91–2.18 Å, Nb–Si 6.4 per nm² at 2.65–2.77 Å, Nb–Ni 9.6 per nm² at 2.93–3.26 Å", "structure": {"cell_A": [[0.0, 6.582, 0.0], [-9.501, -3.291, 0.0], [0.0, 0.0, 38.4]], "symbols": "Si Ni Si Si Ni Si Si Ni Si Si Ni Si Si Ni Si Si Ni Si Si Ni Si Si Ni Si Si Ni Si Si Ni Si Si Ni Si Si Ni Si Si Ni Si Si Ni Si Si Ni Si Si Ni Si Si Ni Si Si Ni Si Si Ni Si Si Ni Si Nb C Nb C Nb C Nb C Nb C Nb C Nb C Nb C Nb C Nb C Nb C Nb C Nb C Nb C Nb C Nb C Nb C Nb C Nb C Nb C Nb C Nb C Nb C Nb C Nb C Nb C Nb C Nb C Nb C Nb C Nb C Nb C Nb C Nb C Nb C Nb C", "substrate_atoms": 60, "positions_from_the_learned_potential_A": [[-7.6, 2.2, 7.25], [-7.6, 0.0, 8.01], [-5.7, 1.1, 8.73], [-7.6, 0.0, 10.29], [-5.7, 1.1, 11.09], [-7.6, 2.2, 11.84], [-5.7, 1.1, 13.4], [-7.61, 2.2, 14.14], [-7.59, 0.01, 14.93], [-7.63, 2.19, 16.46], [-7.48, 0.01, 17.19], [-5.56, 1.17, 18.05], [-3.8, 2.2, 7.25], [-3.8, 0.0, 8.01], [-1.9, 1.1, 8.73], [-3.8, 0.0, 10.29], [-1.9, 1.1, 11.09], [-3.8, 2.2, 11.84], [-1.9, 1.1, 13.41], [-3.8, 2.2, 14.18], [-3.78, 0.0, 14.93], [-3.81, 2.23, 16.52], [-3.74, 0.01, 17.19], [-1.89, 1.1, 18.08], [-5.7, -1.09, 7.25], [-5.7, 3.3, 8.01], [-3.8, 4.39, 8.73], [-5.7, 3.29, 10.29], [-3.8, 4.39, 11.09], [-5.7, -1.1, 11.84], [-3.8, 4.38, 13.39], [-5.69, -1.09, 14.14], [-5.71, 3.3, 14.92], [-5.67, -1.09, 16.46], [-5.82, 3.3, 17.19], [-3.99, 4.49, 18.06], [-0.0, 2.2, 7.25], [-0.0, 0.0, 8.01], [-7.6, -2.19, 8.73], [-0.0, 0.0, 10.29], [-7.6, -2.19, 11.09], [-0.0, 2.2, 11.84], [-7.6, -2.19, 13.4], [-0.0, 2.2, 14.18], [-0.01, 0.0, 14.93], [-9.49, -1.06, 16.52], [-0.05, 0.01, 17.19], [-7.73, -2.13, 18.05], [-1.9, 5.49, 7.25], [-1.9, 3.3, 8.01], [-0.0, 4.39, 8.73], [-1.9, 3.29, 10.29], [-0.0, 4.39, 11.09], [-1.9, 5.49, 11.84], [-0.0, 4.38, 13.39], [-1.9, 5.47, 14.15], [-1.9, 3.3, 14.99], [-1.89, 5.45, 16.49], [-1.9, 3.29, 17.32], [-9.32, 1.2, 18.04], [-1.87, 1.4, 30.95], [-0.29, 6.34, 31.15], [-0.29, 6.34, 28.85], [-1.88, 1.4, 28.91], [-1.88, 1.4, 26.66], [-0.3, 6.34, 26.66], [-0.29, 6.34, 24.41], [-1.88, 1.4, 24.44], [-1.88, 1.34, 22.21], [-0.28, 6.34, 22.21], [-0.27, 6.3, 20.04], [-1.87, 1.37, 19.95], [-1.87, 4.69, 30.95], [-0.29, 3.04, 31.15], [-0.29, 3.05, 28.85], [-1.88, 4.69, 28.91], [-1.88, 4.69, 26.66], [-0.3, 3.04, 26.66], [-0.29, 3.06, 24.42], [-1.88, 4.69, 24.46], [-1.88, 4.74, 22.26], [-0.3, 3.04, 22.23], [-0.39, 3.08, 20.16], [-1.88, 4.73, 19.99], [-5.04, 1.4, 30.95], [-3.46, -0.25, 31.15], [-3.46, -0.25, 28.85], [-5.04, 1.4, 28.91], [-5.05, 1.4, 26.66], [-3.46, -0.25, 26.66], [-3.47, -0.25, 24.42], [-5.05, 1.4, 24.42], [-5.08, 1.36, 22.16], [-3.48, -0.24, 22.21], [-3.49, -0.28, 20.05], [-5.04, 1.39, 19.89], [-5.04, 4.69, 30.95], [-3.46, 3.04, 31.15], [-3.46, 3.05, 28.85], [-5.04, 4.69, 28.91], [-5.05, 4.69, 26.66], [-3.46, 3.04, 26.66], [-3.47, 3.05, 24.42], [-5.05, 4.69, 24.42], [-5.04, 4.72, 22.17], [-3.46, 3.04, 22.23], [-3.36, 3.07, 20.16], [-5.02, 4.69, 19.88], [-8.21, 1.4, 30.95], [-6.62, -0.25, 31.15], [-6.63, -0.25, 28.85], [-8.21, 1.4, 28.91], [-8.21, 1.4, 26.66], [-6.63, -0.25, 26.66], [-6.62, -0.24, 24.4], [-8.21, 1.4, 24.42], [-8.22, 1.43, 22.18], [-6.66, -0.25, 22.2], [-6.74, -0.24, 20.07], [-8.23, 1.4, 19.88], [-8.21, -1.89, 30.95], [-6.62, 3.04, 31.15], [-6.63, 3.05, 28.85], [-8.21, -1.89, 28.91], [-8.21, -1.89, 26.66], [-6.63, 3.04, 26.66], [-6.64, 3.06, 24.41], [-8.21, -1.89, 24.42], [-8.18, -1.94, 22.16], [-6.6, 3.04, 22.2], [-6.52, 3.05, 20.07], [-8.21, -1.9, 19.89]], "relaxed_positions_A": [[-7.6, 2.2, 7.25], [-7.6, 0.0, 8.01], [-5.7, 1.1, 8.73], [-7.6, 0.0, 10.29], [-5.7, 1.1, 11.09], [-7.6, 2.2, 11.84], [-5.7, 1.12, 13.41], [-7.62, 2.22, 14.14], [-7.57, 0.04, 14.96], [-7.63, 2.26, 16.48], [-7.48, 0.08, 17.22], [-5.55, 1.24, 18.1], [-3.8, 2.2, 7.25], [-3.8, 0.0, 8.01], [-1.9, 1.1, 8.73], [-3.8, 0.0, 10.29], [-1.9, 1.1, 11.09], [-3.8, 2.2, 11.84], [-1.9, 1.12, 13.42], [-3.8, 2.23, 14.2], [-3.78, 0.03, 14.98], [-3.81, 2.29, 16.57], [-3.74, 0.07, 17.24], [-1.89, 1.17, 18.12], [-5.7, -1.09, 7.25], [-5.7, 3.3, 8.01], [-3.8, 4.39, 8.73], [-5.7, 3.29, 10.29], [-3.8, 4.39, 11.09], [-5.7, -1.1, 11.84], [-3.79, 4.4, 13.4], [-5.68, -1.07, 14.14], [-5.72, 3.33, 14.96], [-5.67, -1.03, 16.48], [-5.82, 3.37, 17.22], [-4.02, 4.55, 18.1], [-0.0, 2.2, 7.25], [-0.0, 0.0, 8.01], [-7.6, -2.19, 8.73], [-0.0, 0.0, 10.29], [-7.6, -2.19, 11.09], [-0.0, 2.2, 11.84], [-7.6, -2.17, 13.41], [0.0, 2.23, 14.2], [-0.02, 0.03, 14.97], [-9.48, -1.0, 16.57], [-0.04, 0.07, 17.24], [-7.74, -2.06, 18.11], [-1.9, 5.49, 7.25], [-1.9, 3.3, 8.01], [-0.0, 4.39, 8.73], [-1.9, 3.29, 10.29], [-0.0, 4.39, 11.09], [-1.9, 5.49, 11.84], [-0.01, 4.4, 13.4], [-1.9, 5.5, 14.15], [-1.9, 3.34, 15.03], [-1.89, 5.52, 16.53], [-1.9, 3.36, 17.33], [-9.29, 1.25, 18.08], [-1.88, 1.44, 31.01], [-0.3, 6.38, 31.21], [-0.3, 6.38, 28.9], [-1.88, 1.44, 28.96], [-1.89, 1.44, 26.71], [-0.3, 6.38, 26.71], [-0.3, 6.38, 24.49], [-1.89, 1.43, 24.51], [-1.9, 1.38, 22.29], [-0.29, 6.38, 22.28], [-0.29, 6.32, 20.15], [-1.88, 1.41, 20.01], [-1.88, 4.73, 31.01], [-0.3, 3.08, 31.21], [-0.3, 3.09, 28.9], [-1.88, 4.73, 28.96], [-1.89, 4.73, 26.71], [-0.3, 3.08, 26.71], [-0.31, 3.07, 24.47], [-1.89, 4.73, 24.53], [-1.9, 4.77, 22.33], [-0.31, 3.08, 22.3], [-0.42, 3.13, 20.23], [-1.89, 4.78, 20.09], [-5.05, 1.44, 31.01], [-3.46, -0.21, 31.21], [-3.47, -0.21, 28.9], [-5.05, 1.44, 28.96], [-5.05, 1.44, 26.71], [-3.47, -0.21, 26.71], [-3.48, -0.19, 24.49], [-5.06, 1.44, 24.5], [-5.11, 1.38, 22.26], [-3.47, -0.19, 22.29], [-3.47, -0.25, 20.14], [-5.06, 1.43, 19.97], [-5.05, 4.73, 31.01], [-3.46, 3.08, 31.21], [-3.47, 3.09, 28.9], [-5.05, 4.73, 28.96], [-5.05, 4.73, 26.71], [-3.47, 3.08, 26.71], [-3.45, 3.08, 24.46], [-5.06, 4.73, 24.5], [-5.01, 4.77, 22.27], [-3.48, 3.08, 22.3], [-3.34, 3.13, 20.23], [-5.02, 4.74, 19.96], [-8.22, 1.44, 31.01], [-6.63, -0.21, 31.21], [-6.63, -0.21, 28.9], [-8.22, 1.44, 28.96], [-8.22, 1.44, 26.71], [-6.64, -0.21, 26.71], [-6.65, -0.2, 24.47], [-8.22, 1.45, 24.5], [-8.25, 1.43, 22.26], [-6.65, -0.21, 22.28], [-6.8, -0.15, 20.14], [-8.24, 1.47, 19.97], [-8.22, -1.85, 31.01], [-6.63, 3.08, 31.21], [-6.63, 3.09, 28.9], [-8.22, -1.85, 28.96], [-8.22, -1.85, 26.71], [-6.64, 3.08, 26.71], [-6.62, 3.08, 24.46], [-8.22, -1.86, 24.49], [-8.16, -1.85, 22.26], [-6.62, 3.09, 22.27], [-6.49, 3.13, 20.15], [-8.21, -1.86, 19.97]], "largest_force_eV_per_A": 0.05}, "run_times": ["structure search with the learned potential PET-MAD and D3 (132 atoms): 204 s on 16 vCPUs (AMD EPYC).", "r²SCAN+rVV10 relaxation of a slab in our DFT code, 3 runs (60 to 132 atoms): 91 to 581 s each on 16 vCPUs (AMD EPYC).", "r²SCAN+rVV10 single point of a slab in our DFT code, 3 runs (60 to 132 atoms): 36 to 224 s each on 16 vCPUs (AMD EPYC, Intel Xeon)."]}